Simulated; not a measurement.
{"formula": "K2MoO3(SeO3)", "space_group": "P2_1/c", "property": "effective masses", "method": {"name": "r²SCAN without spin–orbit coupling or phonons, as the bare bands' conductivity masses, averaged over each edge's carriers at 300 K", "program": "The DFT code and BoltzTraP2 26.3.1"}, "notes": ["A carrier's mass is the harmonic mean over directions.", "The distance to the next band is the least at one k-point, among the states within 0.1 eV of the edge.", "A density-of-states mass gives the effective density of states at 300 K, and can lie under the conductivity mass where a band isn't parabolic.", "Coordinates of k are in the reciprocal axes of the conventional cell.", "The remaining notes are on the crystal's structure and ground state.", "In a wide-gap oxide of Ti, V, Nb, Ta, Mo or W, the gap in r²SCAN is typically 0 to 15% below the measured edge of absorption, by our tests."], "caution": "Some of these results are doubtful; see the notes after them.", "values": {"electron_mass_mₑ": 19, "electron_masses_by_direction_mₑ": {"at 5° from [10−1]": 14, "at 19° from [101]": 21, "along b": 24}, "electron_density_of_states_mass_mₑ": 15, "effective_density_of_conduction_states_at_300_K_per_cm3": 1.4e+21, "conduction_bottom_at": "near k = (0.5, 0, −0.42)", "distance_to_the_next_conduction_band_eV": 0.0, "hole_mass_mₑ": 8.0, "hole_masses_by_direction_mₑ": {"at 15° from c": 4.2, "along b": 12, "at 15° from the normal to the bc plane": 19}, "hole_density_of_states_mass_mₑ": 7.0, "effective_density_of_valence_states_at_300_K_per_cm3": 4.6e+20, "valence_top_at": "zone-boundary point k = (0.5, 0, 0)", "distance_to_the_next_valence_band_eV": 0.0}, "structure": {"cell": {"a": 6.097, "b": 15.323, "c": 7.588, "beta": 112.36}, "sites": [["K", "4e", 0.1088, 0.0553, 0.3135], ["K", "4e", 0.3535, 0.699, 0.1092], ["Mo", "4e", 0.4639, 0.0627, 0.8151], ["Se", "4e", 0.1013, 0.1731, 0.8814], ["O", "4e", 0.0529, 0.2291, 0.281], ["O", "4e", 0.1044, 0.1048, 0.6982], ["O", "4e", 0.2883, 0.5192, 0.4924], ["O", "4e", 0.3716, 0.5226, 0.151], ["O", "4e", 0.4073, 0.1632, 0.9946], ["O", "4e", 0.4118, 0.6369, 0.7933]], "relaxed_in": "r²SCAN", "starting_structure": "a measured one from the Crystallography Open Database"}, "ground_state": {"method": "r²SCAN", "program": "dft", "energy_above_hull_meV_per_atom": 0, "magnetic_order": "none"}, "notes_on_the_results": {"on_the_method": {"known_error": "We have no test on bands as narrow as its electrons' and holes', whose masses depend strongly on the functional, and whose real carriers often hop as small polarons."}}, "run_times": {"this_property": ["r²SCAN single point with band energies, 6 runs (40 atoms, 18 k-points): from 13 s (bands at 1 k-point) to 2.5 min (bands at 320 k-points) on 16 vCPUs (AMD EPYC), summing to 8.1 min.", "BoltzTraP2, band interpolation and Boltzmann transport (40 atoms, 17 bands, 409 irreducible k-points): 5 s on 4 vCPUs (AMD EPYC).", "Together these used 2.2 vCPU-hours."]}}